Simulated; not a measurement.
{"formula": "Ho6MnBi2", "space_group": "P-62m", "property": "plasma frequency and Fermi velocity", "method": {"name": "r²SCAN+rVV10", "program": "Our DFT code and BoltzTraP2 26.3.1", "known_error": "In our tests on 28 metals, its plasma frequencies missed the measured ones by 13% in the median and were mostly too high, most of all in the magnets Fe and FeSn, at 1.7 and 2.6 times the measured."}, "notes": ["BoltzTraP2 interpolated the bands from 80 irreducible k-points. The sums over the Fermi surface are at 300 K, without spin–orbit coupling. The plasma frequency is Drude's, unscreened. All electrons are taken to have one mean free path λ, which isn't calculated. Correlations that make electrons heavier are left out.", "These are the figures of the magnetic order that is given, and can change much with that order.", "The remaining notes are on the crystal's structure and ground state.", "Ho is calculated as trivalent, with its 4f electrons held in the core, so their moment and levels are left out. Its PAW file is pslibrary's, regenerated with an added f projector that was set by agreement with VASP.", "The ground state's values with spin–orbit coupling are our DFT code's without it, plus the changes that VASP finds in r²SCAN, since our DFT code can't add it with our PAW files that hold 4f electrons in the core.", "r²SCAN+rVV10 can give a metal moments that are too large, or that the real one lacks, and can choose the wrong order."], "structure": {"cell": {"a": 8.156, "c": 4.329}, "sites": [["Ho", "3f", 0.3993, 0, 0], ["Ho", "3g", 0.763, 0, 0.5], ["Mn", "1a", 0, 0, 0], ["Bi", "2d", "1/3", "2/3", 0.5]], "relaxed_in": "r²SCAN+rVV10", "starting_structure": "a calculated one from the Materials Project"}, "values": {"plasma_frequency_eV": 1.59, "rms_fermi_velocity_1e5_m_per_s": 2.83, "resistivity_times_mean_free_path_1e-16_ohm_m2": 60.7, "lowest_plasma_frequency_eV": 1.23, "highest_plasma_frequency_eV": 2.13, "resistivity_times_mean_free_path_along_best_axis_1e-16_ohm_m2": 35.6, "resistivity_times_mean_free_path_along_worst_axis_1e-16_ohm_m2": 93.7, "spin_polarisation_of_current_percent": 52}, "ground_state": {"method": "r²SCAN+rVV10", "program": "our DFT code", "energy_above_hull_meV_per_atom": 0, "magnetic_order_without_4f_moments": "ferrimagnetic"}, "notes_on_the_results": {"notes": ["The plasma frequency is 1.23 eV in the ab plane and 2.13 along c, with a root mean square of 1.59.", "The resistivity times λ is 93.7 × 10⁻¹⁶ Ω m² in the ab plane and 35.6 along c, with a harmonic mean of 60.7.", "The mean plasma frequency is 1.39 eV for the majority spin and 0.78 eV for the minority spin, which add in squares. In these sums the two spins have 0.16 and 0.17 states per eV and atom, with root-mean-square velocities of 3.55 and 1.92 × 10⁵ m/s. With one relaxation time, the current's spin polarisation is 52%, in favour of the majority spin."]}, "run_times": {"this_property": ["Our DFT code, r²SCAN+rVV10 single point with band energies, 3 runs (9 atoms, 432 k-points, spin-polarised): from 36 s (bands at 42 k-points) to 68 s (bands at 320 k-points) on 16 vCPUs (AMD EPYC), summing to 2.5 min.", "BoltzTraP2, band interpolation and Boltzmann transport, 2 runs (9 atoms, 10 bands): 4 s (80 irreducible k-points) and 5 s (42 irreducible k-points) on 4 vCPUs (AMD EPYC).", "Together these used 40 vCPU-minutes."]}}